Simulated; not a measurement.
{"formula": "TmAu", "space_group": "Cmcm", "property": "Mössbauer parameters", "of": {"nucleus": "197Au"}, "method": {"name": "r²SCAN", "program": "our DFT code", "known_error": "Those of linear gold(I) were 11 to 38% too small, and those of square-planar gold(III) up to 1.9 mm/s off, most of all where the measured one is near zero."}, "notes": ["Spin–orbit coupling is left out, which can move the gradients at and beside Au. In our tests it moved some heavy elements' by next to nothing, and Bi's in Bi₂Se₃ by over half.", "The line was fitted to shifts from −1.47 to +2.45 mm/s, so one outside that range may be further off.", "The remaining notes are on the crystal's structure and ground state.", "Tm is calculated as trivalent, with its 4f electrons held in the core, so their moment and levels are left out. Its PAW file is pslibrary's, regenerated with an added f projector that was set by agreement with VASP.", "The ground state's values with spin–orbit coupling are our DFT code's without it, plus the changes that VASP finds in r²SCAN, since our DFT code can't add it with our PAW files that hold 4f electrons in the core."], "caution": "The crystal's structure or ground state is in some doubt; see the notes after the results.", "values": {"sites": {"Au": {"isomer_shift_mm_per_s": null, "quadrupole_splitting_mm_per_s": 2.38, "Vzz_1e21_V_per_m2": 22.3, "asymmetry": 0.15, "Vzz_axis": "along a"}}}, "structure": {"cell": {"a": 3.644, "b": 10.773, "c": 4.588}, "sites": [["Tm", "4c", 0, 0.1388, 0.25], ["Au", "4c", 0, 0.411, 0.25]], "relaxed_in": "r²SCAN", "starting_structure": "a calculated one from the Materials Project"}, "ground_state": {"method": "r²SCAN", "program": "our DFT code", "energy_above_hull_meV_per_atom": null, "magnetic_order_without_4f_moments": "none"}, "notes_on_the_results": {"notes": ["The parameters are for atoms at rest. Velocities are for the γ ray of 77.3 keV. The splitting has the sign of eQVzz, for the ground level's tabulated quadrupole moment Q of +547 mb (Stone, IAEA, INDC(NDS)-0833, 2021).", "At Au the isomer shift comes out as +6.73 mm/s.", "By Löwdin's projections in our DFT code, Au's d orbitals hold 9.54 electrons, and dxy + dx²−y² − (dxz + dyz)/2 − dz² is −0.03, with z along the axis of Vzz. These counts move charge from anions to cations, so they compare only between sites with like neighbours, and to about 0.03 electron. A positive imbalance makes Vzz more positive, but uneven p orbitals, which aren't counted, often outweigh it.", "The isomer shift is against a source in Pt, from the density at the nucleus by a straight line that is fitted to the measured shifts of 12 sites. It misses those by nearly a fifth of their range, so the shift isn't given as a value. Any hyperfine field from the 4f moments of Tm is left out.", "The remaining notes are on the crystal's structure and ground state.", "Only estimates put some other structures of this formula higher, so one may still be lower. They rest partly on a stored DFT result in VASP's r²SCAN, shifted by a fit to the scale of our DFT code's r²SCAN, and partly on a structure that a learned potential relaxed, and DFT didn't.", "We don't give the energy above the hull, which is in doubt."]}, "run_times": {"this_property": ["Our DFT code, r²SCAN single point with electric field gradients (4 atoms, 11,520 k-points): 2.5 min on 4 vCPUs (Intel Xeon).", "Our DFT code, r²SCAN single point with electric field gradients on a coarser k-mesh as a check (4 atoms, 4,374 k-points): 81 s on 4 vCPUs (Intel Xeon).", "Our DFT code, r²SCAN single point (4 atoms, 2,400 k-points): 26 s on 4 vCPUs (AMD EPYC).", "Together these used 17 vCPU-minutes."]}}